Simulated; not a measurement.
{"formula": "CaReO4", "space_group": "Pbcn", "property": "relaxed structure and formation energy", "method": {"name": "r²SCAN", "program": "dft", "known_error": "On oxides and halides in our tests, it missed measured formation enthalpies by 0.07 eV per atom and volumes by 1% on average. Its competing phases and elements may have used any of our builds. Put on one zero, their energies agreed within 0.13 meV per atom in nine of ten, but about one magnetic run in fifty ended in another state."}, "notes": ["A learned potential took the relaxation's first steps, and DFT finished it. No distortion of lower symmetry was looked for, except any that an order of spins or orbitals brings, so the crystal may be unstable against one.", "The values with spin–orbit coupling rest on a further run, with no atom moved and the spins started along c. All the others leave it out.", "The hull is built from a list of measured and predicted phases of these elements, in the same method. Most of those were relaxed by a learned potential and then loosely by DFT, which in a few left the potential's cell as it was.", "In our tests the cohesive energies of 22 transition metals missed by 0.4 eV per atom on average, and a compound carries its elements' errors in proportion.", "A label such as O1 counts that element's sites, in the structure's order.", "The formation energy is relative to fcc Ca, hcp Re and O₂ molecules.", "The magnetic orders were compared without spin–orbit coupling, which is strong on Re, and can change which is lowest.", "r²SCAN can choose the wrong magnetic order, or give one to a crystal that really has none."], "caution": "Some of these results are doubtful; see the notes after them.", "structure": {"cell": {"a": 5.233, "b": 12.43, "c": 4.997}, "sites": [["Ca", "4c", 0, 0.1548, 0.25], ["Re", "4c", 0, 0.4166, 0.25], ["O", "8d", 0.2093, 0.4586, 0.5278], ["O", "8d", 0.2025, 0.3171, 0.0937]], "relaxed_in": "r²SCAN", "before_relaxation": {"source": "a calculated one from the Alexandria database", "space_group": "Pbcn", "cell": {"a": 5.263, "b": 12.646, "c": 5.046}, "sites": [["Ca", "4c", 0, 0.1589, 0.25], ["Re", "4c", 0, 0.4192, 0.25], ["O", "8d", 0.2029, 0.457, 0.5445], ["O", "8d", 0.2119, 0.3195, 0.1062]]}}, "values": {"formation_energy_eV_per_atom": -2.357, "energy_above_hull_meV_per_atom": 0, "cohesive_energy_eV_per_atom": 5.85, "band_gap_eV": 0.36, "gap_is_direct": false, "least_direct_gap_eV": 0.45, "density_g_per_cm3": 5.93, "volume_Å3_per_atom": 13.54, "magnetic_order": "ferromagnetic", "kind_of_order_is_decided_in_this_method": false, "net_moment_μB_per_formula_unit": 1.0, "formation_energy_with_spin_orbit_eV_per_atom": -2.347, "band_gap_with_spin_orbit_eV": 0.34, "dimensions_of_bonding": 3, "is_polar": false, "nearest_neighbours_Å": {"Re–O": 1.81, "Ca–O": 2.34}, "neighbours": {"Ca": "6 O (2 at 2.34, 2 at 2.35 and 2 at 2.41 Å) [CaO₆ octahedron, angles 66 to 106°; 2 more O at 3.19 Å]", "Re": "6 O (2 at 1.81, 2 at 1.84 and 2 at 2.20 Å) [ReO₆ octahedron, uneven bonds, angles 74 to 103°]", "O1": "2 Re at 1.84 and 2.20 Å and 1 Ca at 2.35 Å", "O2": "1 Re at 1.81 Å and 2 Ca at 2.34 and 2.41 Å"}, "shortest_distances_of_other_pairs_Å": {"Re–Re": 3.25, "Ca–Re": 3.25}, "lowest_mixture_of_other_formulas": [{"formula": "CaRe2O8", "space_group": "P-3m1", "share_of_atoms": 0.458, "formation_energy_eV_per_atom": -2.163, "structure_is_by_analogy": true}, {"formula": "CaReO3", "space_group": "Cmcm", "share_of_atoms": 0.278, "formation_energy_eV_per_atom": -2.359, "structure_is_from": "our own calculations"}, {"formula": "Ca5Re2O12", "space_group": "R-3c", "share_of_atoms": 0.264, "formation_energy_eV_per_atom": -2.693, "structure_is_from": "the Materials Project"}], "energy_above_that_mixture_meV_per_atom": 0}, "notes_on_the_results": {"notes": ["Another state ties with parallel spins, which are shown by convention.", "Through its 6 O, Ca shares an edge with 1 Re, and corners with 4 Ca (Ca–O–Ca 131°) and 6 Re. Through its 6 O, Re shares edges with 1 Ca and 2 Re, and corners with 6 Ca.", "Another structure of this formula, one built by analogy with a form of BiReO₄, in space group Cmcm, is level with the crystal, and its volume is about 4% smaller.", "The relaxed crystal is itself among the listed phases, one from Alexandria.", "The magnetic order is undecided, since the lowest states are too close to rank with confidence.", "The gap depends on the order: in r²SCAN and on the same k-points, another state, with opposed spins and no net moment, has a gap that is 0.23 eV wider.", "The band gap is indirect, from a point near k = (0.1, 0.02, 0.45) to a point near k = (0, 0, 0.25). At their nearest, the two edges' k-points lie 0.28 Å⁻¹ apart. Both edges of the gap belong to the majority spin. The least direct gap within one spin lies at a point near k = (0.1, 0, 0.37). Here k is in the reciprocal axes of the conventional cell.", "Without a U, the gap in r²SCAN of a compound with moments on an open d shell can be several times too narrow."]}, "run_times": {"relaxation_and_ground_state": ["The learned potential PET-MAD, first guess at the structure, which DFT may not use (24 atoms): 21 s on 4 vCPUs (AMD EPYC).", "r²SCAN single point, 7 runs (24 atoms): from 21 s (40 k-points, light settings) to 60 s (40 k-points, spin-polarised, light settings) on 4 vCPUs (Intel Xeon), summing to 5.1 min.", "r²SCAN single point, 15 runs (spin-polarised): from 12 s (24 atoms, 40 k-points, light settings) to 96 s (24 atoms, 144 k-points) on 16 vCPUs, summing to 6.8 min.", "r²SCAN relaxation (24 atoms, 60 k-points, spin-polarised, 9 steps): 26 s on 16 vCPUs (Intel Xeon).", "r²SCAN single point with band energies, 4 runs (24 atoms, spin-polarised): from 16 s (40 k-points, bands at 21 k-points) to 51 s (144 k-points, bands at 105 k-points) on 16 vCPUs (Intel Xeon), summing to 2.1 min.", "r²SCAN+SOC single point with band energies (24 atoms, 40 k-points, bands at 21 k-points): 61 s on 16 vCPUs (Intel Xeon).", "Together these used 3.1 vCPU-hours."]}}